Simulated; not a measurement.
{"formula": "C14H13N5O5", "space_group": "P-1", "property": "electric field gradients and quadrupole couplings", "method": {"name": "r²SCAN+rVV10", "program": "dft", "known_error": "In our tests on 74 crystals, 83 quadrupole couplings of various elements lay typically 10% from the measured ones, and within 25% four times in five, though small ones can be far off."}, "notes": ["The gradients are for atoms at rest. Vzz is the tensor's principal value of largest size. A coupling is the size of eQVzz/h, for the isotope's tabulated quadrupole moment Q (Stone, IAEA, INDC(NDS)-0833, 2021). A site's number counts its element's sites in the structure's order.", "Our tests had no ²H, and no ¹⁴N in a molecule. Where water or a CH₃, NH₃ or NH₄ group turns, a measured coupling is an average, and can be far smaller."], "caution": "Some of these results are doubtful; see the notes after them.", "structure": {"cell": {"a": 5.814, "b": 7.672, "c": 16.149, "alpha": 82.38, "beta": 81.01, "gamma": 86.44}, "sites": [["C", "2i", 0.0386, 0.4538, 0.1149], ["C", "2i", 0.0309, 0.4839, 0.807], ["C", "2i", 0.0707, 0.2212, 0.5222], ["C", "2i", 0.1015, 0.9716, 0.1008], ["C", "2i", 0.1086, 0.0574, 0.2458], ["C", "2i", 0.1638, 0.5025, 0.2333], ["C", "2i", 0.2074, 0.5481, 0.312], ["C", "2i", 0.2184, 0.9768, 0.1768], ["C", "2i", 0.2306, 0.6957, 0.5524], ["C", "2i", 0.2702, 0.4042, 0.1132], ["C", "2i", 0.2946, 0.6253, 0.4679], ["C", "2i", 0.4195, 0.9938, 0.319], ["C", "2i", 0.4413, 0.9012, 0.1822], ["C", "2i", 0.458, 0.0918, 0.7459], ["H", "2i", 0.0645, 0.8803, 0.7543], ["H", "2i", 0.0425, 0.9307, 0.9016], ["H", "2i", 0.0679, 0.5584, 0.9327], ["H", "2i", 0.071, 0.1539, 0.3956], ["H", "2i", 0.0316, 0.8422, 0.1014], ["H", "2i", 0.225, -0.0063, 0.0426], ["H", "2i", 0.2029, 0.4383, 0.7813], ["H", "2i", 0.2862, 0.1503, 0.7392], ["H", "2i", 0.3245, 0.4825, 0.4751], ["H", "2i", 0.3726, 0.5014, 0.3328], ["H", "2i", 0.4523, 0.6858, 0.4325], ["H", "2i", 0.4933, 0.0059, 0.3755], ["H", "2i", 0.4667, 0.1624, 0.8703], ["O", "2i", 0.255, 0.1566, 0.5399], ["O", "2i", 0.3491, 0.4315, 0.1845], ["O", "2i", 0.3592, 0.322, 0.9832], ["O", "2i", 0.3431, 0.6752, 0.6106], ["O", "2i", 0.381, 0.7292, 0.931], ["N", "2i", 0.0202, 0.7852, 0.5514], ["N", "2i", 0.0481, 0.6409, 0.3539], ["N", "2i", 0.0901, 0.6784, 0.4281], ["N", "2i", 0.2063, 0.0664, 0.3147], ["N", "2i", 0.4264, 0.3278, 0.0521]], "relaxed_in": "r²SCAN+rVV10", "starting_structure": "a measured one from the Crystallography Open Database"}, "values": {"sites": {"C1": {"Vzz_1e21_V_per_m2": 3.03, "asymmetry": 0.42}, "C2": {"Vzz_1e21_V_per_m2": 1.96, "asymmetry": 0.35}, "C3": {"Vzz_1e21_V_per_m2": 2.27, "asymmetry": 0.82}, "C4": {"Vzz_1e21_V_per_m2": 0.95, "asymmetry": 0.38}, "C5": {"Vzz_1e21_V_per_m2": 2.74, "asymmetry": 0.68}, "C6": {"Vzz_1e21_V_per_m2": -3.55, "asymmetry": 0.58}, "C7": {"Vzz_1e21_V_per_m2": 1.7, "asymmetry": 0.76}, "C8": {"Vzz_1e21_V_per_m2": 3.08, "asymmetry": 0.21}, "C9": {"Vzz_1e21_V_per_m2": 3.49, "asymmetry": 0.46}, "C10": {"Vzz_1e21_V_per_m2": 3.35, "asymmetry": 0.27}, "C11": {"Vzz_1e21_V_per_m2": 3.03, "asymmetry": 0.18}, "C12": {"Vzz_1e21_V_per_m2": 3.1, "asymmetry": 0.75}, "C13": {"Vzz_1e21_V_per_m2": 3.67, "asymmetry": 0.04}, "C14": {"Vzz_1e21_V_per_m2": 3.06, "asymmetry": 0.09}, "H1": {"Vzz_1e21_V_per_m2": 2.75, "asymmetry": 0.07, "isotope": "2H", "quadrupole_coupling_size_MHz": 0.19, "highest_NQR_line_MHz": 0.146}, "H2": {"Vzz_1e21_V_per_m2": 2.77, "asymmetry": 0.04, "isotope": "2H", "quadrupole_coupling_size_MHz": 0.191, "highest_NQR_line_MHz": 0.145}, "H3": {"Vzz_1e21_V_per_m2": 2.91, "asymmetry": 0.04, "isotope": "2H", "quadrupole_coupling_size_MHz": 0.201, "highest_NQR_line_MHz": 0.153}, "H4": {"Vzz_1e21_V_per_m2": 1.44, "asymmetry": 0.29, "isotope": "2H", "quadrupole_coupling_size_MHz": 0.099, "highest_NQR_line_MHz": 0.082}, "H5": {"Vzz_1e21_V_per_m2": 2.78, "asymmetry": 0.03, "isotope": "2H", "quadrupole_coupling_size_MHz": 0.192, "highest_NQR_line_MHz": 0.145}, "H6": {"Vzz_1e21_V_per_m2": 2.79, "asymmetry": 0.04, "isotope": "2H", "quadrupole_coupling_size_MHz": 0.193, "highest_NQR_line_MHz": 0.147}, "H7": {"Vzz_1e21_V_per_m2": 2.99, "asymmetry": 0.05, "isotope": "2H", "quadrupole_coupling_size_MHz": 0.207, "highest_NQR_line_MHz": 0.158}, "H8": {"Vzz_1e21_V_per_m2": 2.83, "asymmetry": 0.05, "isotope": "2H", "quadrupole_coupling_size_MHz": 0.196, "highest_NQR_line_MHz": 0.149}, "H9": {"Vzz_1e21_V_per_m2": 2.66, "asymmetry": 0.09, "isotope": "2H", "quadrupole_coupling_size_MHz": 0.184, "highest_NQR_line_MHz": 0.142}, "H10": {"Vzz_1e21_V_per_m2": 2.57, "asymmetry": 0.12, "isotope": "2H", "quadrupole_coupling_size_MHz": 0.177, "highest_NQR_line_MHz": 0.138}, "H11": {"Vzz_1e21_V_per_m2": 2.54, "asymmetry": 0.07, "isotope": "2H", "quadrupole_coupling_size_MHz": 0.176, "highest_NQR_line_MHz": 0.135}, "H12": {"Vzz_1e21_V_per_m2": 2.73, "asymmetry": 0.07, "isotope": "2H", "quadrupole_coupling_size_MHz": 0.189, "highest_NQR_line_MHz": 0.145}, "H13": {"Vzz_1e21_V_per_m2": 2.74, "asymmetry": 0.05, "isotope": "2H", "quadrupole_coupling_size_MHz": 0.19, "highest_NQR_line_MHz": 0.145}, "O1": {"Vzz_1e21_V_per_m2": -13.9, "asymmetry": 0.31, "isotope": "17O", "quadrupole_coupling_size_MHz": 8.62, "highest_NQR_line_MHz": 2.54}, "O2": {"Vzz_1e21_V_per_m2": 13.9, "asymmetry": 0.2, "isotope": "17O", "quadrupole_coupling_size_MHz": 8.62, "highest_NQR_line_MHz": 2.57}, "O3": {"Vzz_1e21_V_per_m2": -20.9, "asymmetry": 0.93, "isotope": "17O", "quadrupole_coupling_size_MHz": 13.0, "highest_NQR_line_MHz": 3.47}, "O4": {"Vzz_1e21_V_per_m2": -15.1, "asymmetry": 0.09, "isotope": "17O", "quadrupole_coupling_size_MHz": 9.33, "highest_NQR_line_MHz": 2.79}, "O5": {"Vzz_1e21_V_per_m2": -21.7, "asymmetry": 0.8, "isotope": "17O", "quadrupole_coupling_size_MHz": 13.4, "highest_NQR_line_MHz": 3.66}, "N1": {"Vzz_1e21_V_per_m2": -4.59, "asymmetry": 0.87, "Vzz_axis": "at 89° to the line to its nearest atom, an H", "isotope": "14N", "quadrupole_coupling_size_MHz": 2.27, "highest_NQR_line_MHz": 2.2}, "N2": {"Vzz_1e21_V_per_m2": -11.1, "asymmetry": 0.25, "Vzz_axis": "at 43° to its shortest bond (to C)", "isotope": "14N", "quadrupole_coupling_size_MHz": 5.48, "highest_NQR_line_MHz": 4.45}, "N3": {"Vzz_1e21_V_per_m2": -9.58, "asymmetry": 0.41, "Vzz_axis": "at 90° to its shortest bond (to N)", "isotope": "14N", "quadrupole_coupling_size_MHz": 4.74, "highest_NQR_line_MHz": 4.04}, "N4": {"Vzz_1e21_V_per_m2": -8.28, "asymmetry": 0.26, "Vzz_axis": "at 59° to its shortest bond (to C)", "isotope": "14N", "quadrupole_coupling_size_MHz": 4.09, "highest_NQR_line_MHz": 3.34}, "N5": {"Vzz_1e21_V_per_m2": 1.49, "asymmetry": 0.7, "Vzz_axis": "at 28° to its shortest bond (to O)", "isotope": "14N", "quadrupole_coupling_size_MHz": 0.739, "highest_NQR_line_MHz": 0.684}}}, "ground_state": {"method": "r²SCAN+rVV10", "program": "dft", "energy_above_hull_meV_per_atom": 346, "magnetic_order": "none"}, "notes_on_the_results": {"notes": ["By Löwdin's projections, N2's p orbital along the axis of Vzz holds 1.58 electrons, and the two across it 1.08 each on average; N3's p orbital along the axis of Vzz holds 1.56 electrons, and the two across it 1.13 each on average; N4's p orbital along the axis of Vzz holds 1.55 electrons, and the two across it 1.18 each on average. These counts move charge from anions to cations, so they compare only between sites with like neighbours, and to about 0.03 electron. In our tests such counts followed large changes of a gradient, but not always those of about 10%.", "Where the asymmetry is near 1, Vzz's sign and axis say little.", "The remaining notes are on the crystal's structure and ground state.", "Its volume ends 5% smaller than in the measured structure from which it began. The calculation leaves out thermal and zero-point expansion.", "In our tests on crystals of molecules, so narrow a gap in r²SCAN+rVV10 was typically 25 to 40% narrower than HSE06's, which may itself be too narrow."]}, "run_times": {"this_property": ["r²SCAN+rVV10 single point with electric field gradients (74 atoms, 60 k-points): 27 s on 16 vCPUs (AMD EPYC).", "r²SCAN+rVV10 single point (74 atoms, 60 k-points): 51 s on 16 vCPUs (AMD EPYC).", "Together these used 21 vCPU-minutes."]}}